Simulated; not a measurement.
{"material": "amorphous SiO₂/largely crystalline HfO₂ with an oxide layer of Nb", "family": "dipole layers between amorphous silica and largely crystalline hafnia", "design": {"dopant": "Nb", "codopant": null, "share": 50}, "added_cations_1e14_per_cm2": {"Nb": 7.26}, "method": "Learned potentials made this structure. NEP89 quenched the two films, and PET-MAD relaxed them, and then, with every mass set to 25 u, melted the middle of the stack at 5000 K, held it at 3200 K for 4.5 ps, cooled it to 1400 K in 9 ps and then to 100 K, and relaxed it. r²SCAN at 500 eV (PAW, Γ point, dipole correction) then relaxed it for up to 12 steps, towards 0.12 eV/Å. Atoms tagged 0 stayed where the potentials put them, and those tagged 2 moved as one body. The undoped stacks' and crystalline oxides' values were calculated beforehand in the DFT code, with the same PAW files. A threshold shift is the vacuum step of a blank, which is the same stack with a layer of HfO₂, less this stack's.", "check_against_measurements": "This method missed its check: for six elements, differences between mean shifts were 0.32 V off, where 0.25 was allowed and predicting no change gives 0.44. That supports a large change's direction, and not its size. The other quantities are unchecked. No measured shift was compared for Nb.", "limits": "There is no silicon channel, gate metal or fixed charge, and the layer was put at the interface by hand. The potentials have no explicit long-range electrostatics. PET-MAD's energies favour large dipoles more than r²SCAN's do, so it probably exaggerates differences between layers. The slab's free faces can set its gap. The melt's height is fixed by an assumed volume for each oxide, which the added thickness mostly repeats.", "note": "This is one small glass. Its step scatters from glass to glass by 0.6 to 1.2 V, depending on the layer, so only the mean of many is a prediction. A state's shares are as the DFT code divides it among the atoms, and another division would give other shares.", "zero_of_the_shifts": "The blank only adds HfO₂ to HfO₂, which should shift nothing, yet its vacuum step lies 0.26 ± 0.05 V from that of the stack with no layer, for an unknown cause. So the zero of these shifts is unsure by about that much, and those from the blank were mostly more negative than the measured ones. This layer's mean shift is negative from the blank and positive from the stack with no layer, so the calculation doesn't show which way it moves a threshold.", "threshold_shift_of_all_cells_V": {"mean": -0.194, "standard_error": 0.054, "cells": 128, "mean_from_the_stack_with_no_layer": 0.071}, "r2SCAN": {"vacuum_step_hafnia_less_silica_eV": -0.886, "slab_gap_eV": 3.026, "highest_filled_state_shares": {"Si": 0.0, "O": 0.95, "Hf": 0.05, "Nb": 0.0}, "lowest_empty_state_shares": {"Si": 0.0, "O": 0.32, "Hf": 0.02, "Nb": 0.66}, "threshold_shift_V": -0.657, "largest_force_left_eV_per_angstrom": 0.098, "dopants": {"Nb": {"effective_coordination_number": 4.88, "oxygen_bond_angstrom": 1.931, "share_of_its_oxygens_on_Si": 0.1, "share_of_its_oxygens_on_Hf": 0.6}}, "Si_O_Si_bridges": 46, "oxygens_on_one_Si": 4, "O_O_bonds": 0}, "structure_from_the_learned_potentials": {"cell_angstrom": [10.5, 10.5, 30.0], "elements": "Si O Si Si Si O O O O Si O O Si O O O O O Si O O Si O O Si Si O Si O Si O O O O Si O O Si O Si O O O Si Si O Si Si Si O Si O O O Si O O O O O O O O Si O O O O O Si O O Hf O Hf O O O O O O Hf O O O Hf Hf O Hf O O Hf Hf Hf O O Hf O Hf O O Hf Hf Hf O Hf O O O Hf O O Hf Hf Hf O O O O O O Hf O O Hf O O O O O O O O O O Hf O O Hf Hf O O O O Nb O O O O Nb O Nb O O Nb Nb O Nb O O O O O O O O O Nb O Nb O O", "tags": "0000100111000100000111001101100111011011100001101100001110011011110010002212121222122121222221112111211221222211221221211221112222211111121111111111111111111111111111111111", "positions_angstrom": [[8.664, 9.329, 6.348], [10.185, 8.838, 6.287], [7.684, 6.596, 6.201], [7.259, 2.282, 8.627], [7.728, 8.858, 11.778], [2.057, 10.131, 6.269], [5.978, 1.662, 7.833], [9.765, 6.79, 15.174], [4.365, 7.382, 12.008], [2.777, 2.369, 9.206], [9.453, 3.037, 5.354], [3.985, 9.291, 7.744], [4.941, 5.082, 6.374], [9.926, 9.887, 9.702], [10.035, 4.465, 7.603], [1.264, 8.725, 8.332], [8.048, 9.364, 7.868], [1.68, 3.224, 8.4], [7.469, 8.053, 8.667], [3.598, 9.774, 12.744], [3.562, 7.31, 9.515], [1.978, 9.848, 12.486], [6.226, 5.941, 5.858], [8.746, 0.332, 5.737], [5.236, 4.336, 9.288], [3.855, 6.404, 10.834], [8.416, 2.32, 7.511], [9.066, 0.544, 10.463], [4.164, 3.149, 9.401], [5.539, 1.998, 6.287], [4.389, 0.881, 6.017], [2.445, 5.775, 11.238], [0.366, 7.473, 10.484], [7.822, 1.266, 9.736], [3.386, 0.126, 7.058], [2.226, 2.063, 10.685], [0.371, 4.941, 10.007], [2.026, 5.938, 6.221], [8.382, 10.332, 11.74], [4.727, 8.957, 11.91], [6.738, 3.691, 9.257], [6.88, 1.986, 5.364], [7.811, 8.13, 5.599], [4.512, 8.522, 9.045], [0.859, 4.606, 8.517], [10.127, 1.654, 10.876], [0.971, 1.981, 11.695], [1.22, 8.806, 6.711], [0.138, 4.489, 13.441], [5.013, 5.308, 10.564], [9.922, 4.499, 5.974], [8.8, 5.603, 5.579], [1.813, 5.718, 7.822], [5.887, 7.891, 8.526], [0.854, 6.051, 11.081], [0.613, 3.356, 12.396], [6.251, 9.033, 12.478], [4.932, 5.23, 7.977], [3.539, 5.602, 5.756], [1.778, 9.549, 10.886], [1.374, 0.826, 12.77], [0.9, 5.006, 5.458], [4.764, 9.458, 10.358], [0.715, 8.912, 9.83], [7.731, 8.172, 10.286], [8.671, 8.032, 12.799], [4.967, 3.49, 6.063], [1.839, 7.519, 5.968], [1.152, 8.803, 13.424], [8.409, 1.913, 5.94], [7.998, 6.759, 7.815], [3.024, 1.074, 8.302], [6.26, 5.304, 23.12], [7.372, 3.554, 22.83], [4.575, 0.013, 20.524], [10.094, 0.051, 22.632], [4.233, 2.935, 15.887], [7.703, 1.805, 24.644], [8.612, 1.705, 20.755], [4.894, 1.801, 24.596], [10.092, 3.547, 22.628], [3.596, 0.051, 24.219], [3.451, 1.725, 20.739], [2.124, 0.05, 22.827], [7.374, 0.056, 22.83], [1.962, 5.386, 19.355], [1.009, 1.801, 23.109], [8.243, 3.536, 19.016], [1.01, 8.801, 23.112], [2.452, 8.802, 24.642], [2.451, 1.804, 24.635], [8.848, 3.551, 24.217], [1.01, 5.3, 23.11], [9.776, 3.529, 20.474], [3.331, 7.059, 18.851], [6.924, 1.795, 17.086], [6.261, 8.805, 23.118], [5.968, 8.762, 20.998], [9.854, 7.075, 20.546], [8.736, 5.299, 20.765], [4.844, 0.054, 22.636], [4.654, 7.025, 20.518], [2.696, 4.311, 15.869], [8.848, 0.053, 24.219], [7.705, 5.302, 24.646], [2.014, 1.646, 19.234], [10.146, 1.802, 24.588], [4.895, 5.302, 24.595], [2.123, 7.051, 22.828], [6.258, 1.804, 23.119], [0.821, 7.185, 19.173], [0.828, 1.772, 20.98], [3.597, 7.05, 24.22], [3.594, 3.551, 24.219], [9.904, 0.158, 20.428], [10.091, 7.05, 22.628], [4.894, 8.801, 24.592], [3.405, 8.752, 20.67], [2.451, 5.301, 24.641], [6.752, 3.979, 15.108], [5.933, 1.897, 20.936], [8.85, 7.051, 24.22], [7.704, 8.807, 24.646], [7.139, 5.243, 17.183], [4.474, 3.534, 20.518], [5.99, 5.239, 20.872], [4.843, 7.052, 22.635], [10.146, 5.299, 24.585], [4.843, 3.551, 22.636], [2.123, 3.553, 22.824], [10.146, 8.796, 24.588], [0.246, 4.338, 18.829], [0.775, 8.863, 20.978], [7.381, 8.845, 17.173], [2.867, 3.511, 19.154], [7.237, 8.773, 19.3], [3.48, 5.345, 20.767], [7.372, 7.055, 22.835], [7.138, 1.811, 19.285], [7.327, 5.422, 19.245], [3.204, 0.005, 18.924], [8.744, 8.968, 20.64], [10.358, 1.965, 18.859], [0.737, 5.31, 21.029], [5.669, 3.787, 16.715], [9.476, 4.496, 16.485], [6.008, 0.004, 19.133], [2.874, 6.338, 15.113], [9.074, 4.474, 13.888], [1.984, 8.797, 19.277], [8.448, 0.151, 18.536], [8.134, 5.257, 15.396], [1.157, 4.263, 14.654], [6.791, 10.288, 15.165], [8.107, 0.398, 16.585], [3.174, 7.124, 16.728], [9.473, 1.621, 16.271], [6.431, 8.512, 15.641], [0.791, 10.265, 18.946], [0.248, 5.887, 12.569], [4.52, 5.266, 16.767], [1.644, 2.742, 16.965], [9.304, 9.591, 15.304], [4.703, 8.27, 16.18], [7.132, 6.939, 14.914], [6.0, 7.112, 19.038], [8.492, 7.079, 19.023], [10.355, 3.064, 17.313], [2.035, 8.494, 17.202], [9.939, 8.28, 14.205], [2.016, 5.514, 17.297], [5.659, 3.433, 18.76]]}, "structure_after_r2SCAN": {"cell_angstrom": [10.5, 10.5, 30.0], "elements": "Si O Si Si Si O O O O Si O O Si O O O O O Si O O Si O O Si Si O Si O Si O O O O Si O O Si O Si O O O Si Si O Si Si Si O Si O O O Si O O O O O O O O Si O O O O O Si O O Hf O Hf O O O O O O Hf O O O Hf Hf O Hf O O Hf Hf Hf O O Hf O Hf O O Hf Hf Hf O Hf O O O Hf O O Hf Hf Hf O O O O O O Hf O O Hf O O O O O O O O O O Hf O O Hf Hf O O O O Nb O O O O Nb O Nb O O Nb Nb O Nb O O O O O O O O O Nb O Nb O O", "tags": "0000100111000100000111001101100111011011100001101100001110011011110010002212121222122121222221112111211221222211221221211221112222211111121111111111111111111111111111111111", "positions_angstrom": [[8.664, 9.329, 6.348], [10.185, 8.838, 6.287], [7.684, 6.596, 6.201], [7.259, 2.282, 8.627], [7.773, 8.847, 11.772], [2.057, 10.131, 6.269], [5.978, 1.662, 7.833], [9.973, 6.755, 15.155], [4.368, 7.384, 12.002], [2.784, 2.371, 9.202], [9.453, 3.037, 5.354], [3.985, 9.291, 7.744], [4.941, 5.082, 6.374], [9.958, 9.898, 9.727], [10.035, 4.465, 7.603], [1.264, 8.725, 8.332], [8.048, 9.364, 7.868], [1.68, 3.224, 8.4], [7.469, 8.053, 8.667], [3.656, 9.789, 12.734], [3.564, 7.313, 9.514], [2.04, 9.842, 12.465], [6.226, 5.941, 5.858], [8.746, 0.332, 5.737], [5.243, 4.338, 9.286], [3.875, 6.402, 10.826], [8.416, 2.32, 7.511], [9.09, 0.559, 10.475], [4.166, 3.157, 9.397], [5.539, 1.998, 6.287], [4.389, 0.881, 6.017], [2.476, 5.736, 11.201], [0.412, 7.476, 10.497], [7.847, 1.27, 9.729], [3.386, 0.126, 7.058], [2.246, 2.036, 10.673], [0.369, 4.948, 10.004], [2.026, 5.938, 6.221], [8.391, 10.336, 11.735], [4.771, 8.951, 11.908], [6.742, 3.691, 9.248], [6.88, 1.986, 5.364], [7.811, 8.13, 5.599], [4.512, 8.522, 9.045], [0.859, 4.606, 8.517], [10.141, 1.673, 10.912], [1.012, 1.971, 11.706], [1.22, 8.806, 6.711], [0.293, 4.488, 13.473], [5.045, 5.319, 10.557], [9.922, 4.499, 5.974], [8.8, 5.603, 5.579], [1.813, 5.718, 7.822], [5.887, 7.891, 8.526], [0.887, 6.044, 11.077], [0.734, 3.356, 12.416], [6.295, 8.997, 12.476], [4.932, 5.23, 7.977], [3.539, 5.602, 5.756], [1.836, 9.553, 10.863], [1.411, 0.806, 12.767], [0.9, 5.006, 5.458], [4.797, 9.448, 10.355], [0.745, 8.917, 9.839], [7.756, 8.168, 10.278], [8.748, 8.034, 12.77], [4.967, 3.49, 6.063], [1.839, 7.519, 5.968], [1.236, 8.768, 13.378], [8.409, 1.913, 5.94], [7.998, 6.759, 7.815], [3.024, 1.074, 8.302], [6.524, 5.349, 23.118], [7.635, 3.599, 22.827], [4.836, 0.057, 20.522], [10.356, 0.097, 22.63], [4.454, 2.956, 15.887], [7.966, 1.85, 24.641], [8.87, 1.741, 20.756], [5.157, 1.846, 24.593], [10.356, 3.592, 22.626], [3.859, 0.096, 24.216], [3.704, 1.765, 20.743], [2.387, 0.096, 22.824], [7.637, 0.101, 22.828], [2.222, 5.407, 19.354], [1.272, 1.846, 23.107], [8.521, 3.567, 19.005], [1.274, 8.846, 23.109], [2.715, 8.847, 24.639], [2.714, 1.849, 24.633], [9.111, 3.596, 24.214], [1.273, 5.345, 23.108], [10.04, 3.563, 20.48], [3.594, 7.086, 18.843], [7.152, 1.826, 17.084], [6.524, 8.85, 23.116], [6.228, 8.804, 20.99], [10.12, 7.11, 20.542], [8.995, 5.335, 20.763], [5.108, 0.099, 22.634], [4.914, 7.057, 20.511], [2.925, 4.347, 15.852], [9.111, 0.099, 24.216], [7.968, 5.347, 24.644], [2.28, 1.684, 19.234], [10.409, 1.847, 24.586], [5.158, 5.348, 24.592], [2.386, 7.096, 22.826], [6.521, 1.85, 23.117], [1.086, 7.206, 19.176], [1.085, 1.829, 20.972], [3.86, 7.095, 24.218], [3.857, 3.596, 24.217], [10.166, 0.202, 20.426], [10.354, 7.095, 22.626], [5.157, 8.846, 24.589], [3.67, 8.783, 20.666], [2.714, 5.346, 24.638], [6.962, 4.021, 15.124], [6.192, 1.941, 20.933], [9.113, 7.097, 24.217], [7.967, 8.853, 24.643], [7.367, 5.264, 17.198], [4.735, 3.569, 20.521], [6.252, 5.274, 20.871], [5.106, 7.097, 22.633], [10.409, 5.344, 24.583], [5.106, 3.597, 22.634], [2.386, 3.598, 22.821], [10.409, 8.842, 24.585], [0.53, 4.331, 18.848], [1.052, 8.892, 20.97], [7.587, 8.891, 17.186], [3.156, 3.541, 19.136], [7.497, 8.81, 19.313], [3.742, 5.381, 20.765], [7.636, 7.1, 22.833], [7.404, 1.854, 19.292], [7.59, 5.456, 19.258], [3.47, 0.046, 18.93], [9.02, 9.007, 20.635], [10.602, 1.962, 18.853], [1.0, 5.354, 21.023], [5.885, 3.8, 16.714], [9.723, 4.53, 16.537], [6.273, 0.05, 19.14], [3.135, 6.357, 15.107], [9.257, 4.411, 13.964], [2.248, 8.826, 19.286], [8.71, 0.184, 18.534], [8.36, 5.284, 15.457], [1.383, 4.314, 14.634], [7.001, 10.331, 15.179], [8.32, 0.427, 16.59], [3.388, 7.148, 16.732], [9.703, 1.622, 16.28], [6.644, 8.552, 15.649], [1.064, 10.3, 18.953], [0.324, 5.882, 12.579], [4.742, 5.274, 16.791], [1.872, 2.771, 16.95], [9.454, 9.552, 15.272], [4.935, 8.276, 16.216], [7.372, 6.973, 14.953], [6.269, 7.147, 19.042], [8.757, 7.113, 19.02], [10.591, 3.067, 17.319], [2.27, 8.53, 17.217], [10.037, 8.242, 14.162], [2.245, 5.54, 17.291], [5.927, 3.458, 18.77]]}, "run_times": ["melt and quench of 2 cells with the learned potential PET-MAD, 64 runs (172 atoms): 2,460 to 5,323 s each on 4 vCPUs (AMD EPYC, Intel Xeon).", "r²SCAN relaxation, 128 runs (172 atoms): 103 to 619 s each on 16 vCPUs (AMD EPYC, Intel Xeon).", "HSE06 single point, 4 runs (172 atoms): 422 to 573 s each on 16 vCPUs (AMD EPYC)."]}